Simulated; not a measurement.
{"series": "The intrinsic stacking fault on (1 1 1) in diamond-cubic crystals", "what_changes": "the crystal", "about": "These values are gathered from the members' own records, and the series may have further members that aren't given here. A pair of members is compared in the methods that have both. The methods disagree on it if two put it in opposite orders, each by more than any stated margin, and it's otherwise too close to tell if one is within that margin. Signs are counted likewise. A percentage is null where the mean size is within the margin. Agreement between methods doesn't show that they're right.", "quantities": [{"quantity": "the fault's energy, in mJ/m²", "methods_and_checks": ["r²SCAN relaxed a member in the DFT code, with plane waves and PAW, and any other functional is a single point on that structure, scaled to its own volume but for HSE06 and TASK. Against measured intrinsic, I2 and single Shockley faults in 20 semiconductors, the median error was 10% (6 mJ/m²) in r²SCAN, 11% in HSE06, 18% in PBEsol and 29% in LDA. r²SCAN missed by a factor of 1.7 to 4.6 in ZnO, where it was low, and in GaN, InN, BeO, ZnS and ZnSe, where it was high. Other stackings' energies weren't checked."], "members": [{"member": "C", "r2SCAN": 296.0, "HSE06": 315.0, "PBEsol": 250.0, "LDA": 269.0}, {"member": "Si", "r2SCAN": 54.6, "HSE06": 52.7, "PBEsol": 34.5, "LDA": 36.2}, {"member": "Ge", "r2SCAN": 77.8, "HSE06": 68.6, "PBEsol": 70.3, "LDA": 72.4}], "agreement": {"margin": 2.0, "all methods": {"on_each_member's_sign": {"agree": 3, "disagree": 0}, "on_each_pair's_order": {"agree": 3, "disagree": 0}}, "HSE06 against r2SCAN": {"on_each_member's_sign": {"agree": 3, "disagree": 0}, "on_each_pair's_order": {"agree": 3, "disagree": 0}, "mean_difference": 2.63, "mean_absolute_difference_as_percent_of_the_mean_size": 7.0, "mean_absolute_difference_in_changes_between_members_as_percent_of_their_mean_size": 11.7}, "PBEsol against r2SCAN": {"on_each_member's_sign": {"agree": 3, "disagree": 0}, "on_each_pair's_order": {"agree": 3, "disagree": 0}, "mean_difference": -24.5, "mean_absolute_difference_as_percent_of_the_mean_size": 17.2, "mean_absolute_difference_in_changes_between_members_as_percent_of_their_mean_size": 15.9}, "LDA against r2SCAN": {"on_each_member's_sign": {"agree": 3, "disagree": 0}, "on_each_pair's_order": {"agree": 3, "disagree": 0}, "mean_difference": -16.9, "mean_absolute_difference_as_percent_of_the_mean_size": 11.9, "mean_absolute_difference_in_changes_between_members_as_percent_of_their_mean_size": 8.9}}}, {"quantity": "the narrowing of the gap in the repeated cell, in eV", "methods_and_checks": ["Repeating the fault confines an edge that it doesn't bind, which lessens a narrowing or makes it negative. A lone fault has no such part. r²SCAN relaxed a member in the DFT code, with plane waves and PAW, and any other functional is a single point on that structure, scaled to its own volume but for HSE06 and TASK. Against 12 measured falls of an exciton's energy at stacking faults, HSE06's narrowing had a median error of 23% (0.03 eV). It was within 15% for six of seven faults in 4H-SiC and 78% too large for the (4,1) fault, and 31 to 52% too small in GaN, ZnO and GaAs. Other boundaries' levels weren't checked. Cells half as long again moved five narrowings by 0.02 eV (14%) on average, and more than doubled 3C-SiC's, which is polar."], "members": [{"member": "C", "HSE06": 0.011, "r2SCAN": 0.012, "TASK": 0.011}, {"member": "Si", "HSE06": 0.04, "r2SCAN": 0.038, "TASK": 0.028}, {"member": "Ge", "HSE06": 0.139, "r2SCAN": 0.058, "TASK": 0.12}], "agreement": {"margin": 0.01, "all methods": {"on_each_member's_sign": {"agree": 3, "disagree": 0}, "on_each_pair's_order": {"agree": 3, "disagree": 0}}, "r2SCAN against HSE06": {"on_each_member's_sign": {"agree": 3, "disagree": 0}, "on_each_pair's_order": {"agree": 3, "disagree": 0}, "mean_difference": -0.0273, "mean_absolute_difference_as_percent_of_the_mean_size": 44.2, "mean_absolute_difference_in_changes_between_members_as_percent_of_their_mean_size": 64.1}, "TASK against HSE06": {"on_each_member's_sign": {"agree": 3, "disagree": 0}, "on_each_pair's_order": {"agree": 3, "disagree": 0}, "mean_difference": -0.0103, "mean_absolute_difference_as_percent_of_the_mean_size": 16.3, "mean_absolute_difference_in_changes_between_members_as_percent_of_their_mean_size": 14.8}}}]}